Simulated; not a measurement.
{"formula": "La2PdN2", "space_group": "I4/mmm", "property": "effective masses", "method": {"name": "r²SCAN without spin–orbit coupling or phonons, as the bare bands' conductivity masses, averaged over each edge's carriers at 300 K", "program": "The DFT code and BoltzTraP2 26.3.1"}, "notes": ["A carrier's mass is the harmonic mean over directions.", "The distance to the next band is the least at one k-point, among the states within 0.1 eV of the edge.", "Coordinates of k are in the reciprocal axes of the conventional cell."], "caution": "Some of these results are doubtful; see the notes after them.", "structure": {"cell": {"a": 3.729, "c": 12.872}, "sites": [["La", "4e", 0, 0, 0.3495], ["Pd", "2a", 0, 0, 0], ["N", "4e", 0, 0, 0.1652]], "relaxed_in": "r²SCAN", "starting_structure": "a calculated one from the Alexandria database"}, "values": {"electron_mass_mₑ": 0.38, "electron_masses_by_direction_mₑ": {"in the ab plane": 0.77, "along c": 0.19}, "electron_density_of_states_mass_mₑ": 0.79, "effective_density_of_conduction_states_at_300_K_per_cm3": 1.8e+19, "conduction_bottom_at": "zone-boundary point k = (0.5, 0.5, 0)", "distance_to_the_next_conduction_band_eV": 0.65, "hole_mass_mₑ": 0.43, "hole_masses_by_direction_mₑ": {"in the ab plane": 0.99, "along c": 0.2}, "hole_density_of_states_mass_mₑ": 1.3, "effective_density_of_valence_states_at_300_K_per_cm3": 3.7e+19, "valence_top_at": "zone-boundary point k = (0.5, 0.5, 0)", "distance_to_the_next_valence_band_eV": 0.0}, "ground_state": {"method": "r²SCAN", "program": "dft", "energy_above_hull_meV_per_atom": 0, "magnetic_order": "none"}, "notes_on_the_results": {"notes": ["The gap of these bands, 0.36 eV, is well under HSE06's with spin–orbit coupling, 0.63, so a light band's mass is probably too light.", "The remaining notes are on the crystal's structure and ground state.", "In r²SCAN, a gap as narrow as this crystal's is often half the real one, or less."], "on_the_method": {"known_error": "These bands' gap is far from HSE06's, which our tests don't cover, and a light band's mass can then be off by a factor of two or more."}}, "run_times": {"this_property": ["r²SCAN single point with band energies, 6 runs (5 atoms, 243 k-points): from 7 s (bands at 65 k-points) to 11 s (bands at 320 k-points) on 4 vCPUs (AMD EPYC), summing to 55 s.", "BoltzTraP2, band interpolation and Boltzmann transport (5 atoms, 3 bands, 731 irreducible k-points): 37 s on 4 vCPUs (Intel Xeon).", "Together these used 6.1 vCPU-minutes."]}}